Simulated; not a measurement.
{"formula": "KCuFe(PO4)2", "space_group": "P2_1/c", "property": "a calculation that gave no result", "of": {"calculation": "magnetocrystalline anisotropy", "settings": {"functional": "r2SCAN", "self-consistent": false}}, "method": {"name": "magnetocrystalline anisotropy, for the crystal as relaxed in r²SCAN+U (U = 3 eV on Cu and 2.5 eV on Fe)", "program": "dft"}, "notes": ["The remaining notes are on the crystal's structure and ground state.", "In our tests on ten oxides and oxychlorides of divalent Cu, the gap in r²SCAN with a U missed measured ones by 0.4 eV on average, and was from 1.0 too narrow to 0.4 too wide.", "r²SCAN+U can choose the wrong magnetic order, or give one to a crystal that really has none.", "Where Cu is beyond divalent, the gap and the moments can be false: r²SCAN with a U gave both to LaCuO₃, whose films are paramagnetic metals (Wang et al., arXiv:2504.07369, 2025)."], "structure": {"cell": {"a": 7.986, "b": 9.949, "c": 9.1, "beta": 116.27}, "sites": [["K", "4e", 0.1567, 0.1364, 0.0744], ["Cu", "4e", 0.4226, 0.1205, 0.5524], ["Fe", "4e", 0.2289, 0.6255, 0.2432], ["P", "4e", 0.1198, 0.5869, 0.8503], ["P", "4e", 0.4864, 0.1589, 0.8578], ["O", "4e", 0.0309, 0.5141, 0.2544], ["O", "4e", 0.0995, 0.7072, 0.7391], ["O", "4e", 0.1017, 0.6304, 0.0034], ["O", "4e", 0.3138, 0.5218, 0.8969], ["O", "4e", 0.3424, 0.235, 0.8932], ["O", "4e", 0.3447, 0.6145, 0.4892], ["O", "4e", 0.3908, 0.0368, 0.742], ["O", "4e", 0.459, 0.7464, 0.7585]], "relaxed_in": "r²SCAN+U (U = 3 eV on Cu and 2.5 eV on Fe)", "starting_structure": "a measured one from the Crystallography Open Database"}, "ground_state": {"method": "r²SCAN+U", "program": "dft", "energy_above_hull_meV_per_atom": 0, "magnetic_order": "antiferromagnetic"}, "notes_on_the_results": {"notes": ["The anisotropy is not settled, since the spins' response to spin–orbit coupling comes out unstable. An unstable response may be the method's fault, or the calculated collinear order may be no minimum."]}, "run_times": {"this_calculation": ["r²SCAN single point with force-theorem magnetic anisotropy, stopped by an error, 2 runs (104 atoms, 12 k-points, spin-polarised): 8.4 to 9.7 min each on 16 vCPUs (AMD EPYC).", "r²SCAN single point with force-theorem magnetic anisotropy, stopped by an error (104 atoms, 12 k-points, spin-polarised): 11 min on 32 vCPUs (AMD EPYC).", "Together these used 11 vCPU-hours."]}}